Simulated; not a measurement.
{"formula": "Tl2Cu2SnS4", "space_group": "Ibam", "property": "the gap and the moments in a hybrid functional", "method": {"name": "a hybrid functional, starting from the crystal as relaxed in r²SCAN", "program": "dft", "settings": {"hybrid": "B3LYP"}, "run_in": "B3LYP", "as_run": ["The DFT code calculated the crystal as relaxed in r²SCAN, with no atom moved, in B3LYP, which has 20% exact exchange at every range, with parameters fitted to molecules."], "in_general": "Bands and any moments are made self-consistent in the hybrid from the ground state's magnetic order, with atoms held and without spin–orbit coupling. The less a crystal screens, the more exact exchange it needs. In our tests against 125 nonmagnetic solids' measured gaps, HSE06 was mostly nearer where PBE0 gave under 5 eV, which averaged 0.5 too wide. PBE0 was nearer above. Beyond 6.5 eV both fell short. The DFT code gives the levels and the moments, and our own scripts find the band edges among them.", "caveats": ["Spin–orbit coupling, which is left out, may narrow this gap. In our tests on 202 insulators with thallium, pooled over methods from PBE and r²SCAN to hybrids and G₀W₀, it took 0.15 eV off the gap in the median, and up to 1.0."]}, "notes": ["The DFT code calculated the crystal as relaxed in r²SCAN, with no atom moved, in B3LYP, which has 20% exact exchange at every range, with parameters fitted to molecules."], "values": {"band_gap_by_B3LYP_in_eV": 1.44}, "structure": {"cell": {"a": 5.29, "b": 11.503, "c": 13.614}, "sites": [["Tl", "8j", 0.2364, 0.3789, 0], ["Cu", "8g", 0, 0.2748, 0.25], ["Sn", "4a", 0, 0, 0.25], ["S", "16k", 0.2328, 0.1308, 0.1448]], "relaxed_in": "r²SCAN", "starting_structure": "a measured one from the Crystallography Open Database"}, "notes_on_the_results": {"notes": ["Band gap (B3LYP): 1.44 eV, indirect, from a point near k = (0.35, 0, 0) to Γ. The least direct gap is 1.92 eV, at a point near k = (0.28, 0, 0). Spin–orbit coupling, which is left out, may narrow this gap. In our tests on 202 insulators with thallium, pooled over methods from PBE and r²SCAN to hybrids and G₀W₀, it took 0.15 eV off the gap in the median, and up to 1.0. r²SCAN's own gap is 0.43 eV, and its least direct gap is 0.82 eV. Here k is in the reciprocal axes of the conventional cell."]}, "run_times": {"this_calculation": ["B3LYP single point (18 atoms, 45 k-points): 23 s on 16 vCPUs (AMD EPYC).", "B3LYP single point with band energies (18 atoms, 45 k-points, bands at 10 k-points): 55 s on 16 vCPUs (AMD EPYC).", "Together these used 21 vCPU-minutes."]}}